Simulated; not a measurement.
{"reaction": "MoO2Br2 → MoOBr2 + O", "what": "Loss of O from dibromodioxomolybdenum as an atom, in the gas", "about": "Each species is calculated as one uncharged molecule in vacuum, in its lowest form found, whatever its form in a real solid, liquid or vapour. Molecules are chosen to fill series, and some have never been made.", "series": ["Loss of O from MoO2Z2 as an atom, in the gas"], "method": {"program": "The DFT code, in Gaussian basis sets, with all electrons and scalar relativity (X2C).", "structures": "Shapes, conformers and spins were searched with the learned potential OrbMol-v2. The lowest few of each spin were then relaxed in PBE0-D3(BJ), which also gave the harmonic vibrations. That used x2c-TZVPPall on C and H, and the energies' basis on other atoms.", "energies": "Single points on those structures, each with a search for lower electronic states, in x2c-TZVPPall (quadruple zeta from K on) with added diffuse functions, and with no counterpoise correction. Open shells are unrestricted, and so is a singlet where that lowers it. Each species has the spin that is lowest in ωB97M-V, which is the main method. ωB97M(2) is a double hybrid. Its second-order term can fail badly for a partly filled d shell, above all in the first row.", "CCSD(T)": "On restricted Hartree–Fock orbitals, in x2c-TZVPPall, plus MP2's change on going to x2c-QZVPPall with added diffuse functions. Hf to Hg instead have cc-pwCVTZ-PP and cc-pwCVQZ-PP, with core potentials. The valence is correlated, with any shells just under it, and the rest is frozen. It isn't extrapolated to a complete basis.", "thermal_terms": "An ideal gas at 1 bar, of rigid rotors with PBE0-D3(BJ)'s unscaled harmonic vibrations. The entropy of modes under about 100 cm⁻¹ is damped by Grimme's formula. Only one conformer counts, so entropies and free energies of floppy molecules are rough. All the methods share these terms, and the spin–orbit shift.", "charges_and_bond_orders": "Intrinsic charges and spin populations come from the DFT code's own form of intrinsic atomic orbitals, and bond orders are Wiberg–Mayer indices in similar orbitals.", "spin_orbit_coupling": "Its shift is that of self-consistent two-component PBE0, in a triple-zeta basis with spin–orbit core potentials on heavy atoms. A light degenerate radical has its first-order lowering instead, and a free F, Cl or Br atom has its hydride's shift plus that lowering (an atom's from the DFT code's built-in PBE atom)."}, "check_against_measurements": "This reaction counts as unchecked, as the check had too few cases like it. On 30 measured transition metals' bond enthalpies (nearly all to F, Cl or methyl, and none of them to Zr or Hf), ωB97M-V is off by a mean of 18 kJ/mol (4.8%), and passes the marks that were set beforehand.", "check_of_the_search": "Of 139 random reactions that were searched again, with 2.5 times the effort and other random starts, 0 of 263 species and 2 of 32 saddles came out over 4 kJ/mol lower. The largest fall in a barrier was 41 kJ/mol (13%). The reaction enthalpies moved by a mean of 0.1 kJ/mol (0.04%). That leaves out 1 whose repeat hadn't ended.", "doubts": ["Some of these results are doubtful; see the notes after them."], "products_less_reactants": {"enthalpy_at_298_K_kJ_per_mol": {"ωB97M-V": 557.5, "PBE0-D3(BJ)": 568.6, "r²SCAN-D4": 622.2, "ωB97M(2)": 607.1, "CCSD(T)": 587.4}, "agreement": "The 5 values agree on its sign. They span 65 kJ/mol, or 12% of ωB97M-V's.", "its_parts_kJ_per_mol": {"ωB97M-V electronic energy": 564.1, "spin–orbit shift": -1.1, "PBE0-D3(BJ) zero-point energy": -10.4, "heating to 298 K": 4.9}, "PBE0-D3(BJ)_entropy_at_298_K_J_per_mol_K": 159, "ωB97M-V_Gibbs_energy_at_1_bar_kJ_per_mol": {"298 K": 510, "500 K": 478, "700 K": 446}, "D3(BJ)_dispersion's_part_of_PBE0's_value_kJ_per_mol": 4.8}, "the_broken_bond_in_PBE0-D3(BJ)": {"ligand": "O", "distances_Å": {"Mo–O": 1.661}, "bond_order": 1.88, "relaxed_force_constant_N_per_m": 871, "ligand's_intrinsic_charge_e": -0.46, "ligand's_Bader_charge_e": -0.75, "electronic_energy_to_part_the_unrelaxed_fragments_kJ_per_mol": 618, "their_relaxation_afterwards_kJ_per_mol": {"the rest": -43, "the ligand": 0}}, "ceilings_on_the_rate": {"method": "A rough ceiling, as no path was searched: the equilibrium constant, times the rate at which the two products would rejoin if every collision of hard spheres 5 Å across did so, and at most kT/h. A barrier to rejoining, a change of spin or the need to line up makes the real rate lower, perhaps by powers of ten. It's the forward rate alone, in the high-pressure limit, so a small molecule at a reactor's pressure can be far slower, and a surface far faster. The rates aren't checked against measurements, and an error of 10 kJ/mol changes one 8-fold at 300 °C. The methods share their entropies, whose error can be tenfold too, and isn't in the spread.", "200 °C": {"log10_of_the_rate_per_s": {"ωB97M-V": -43.3, "PBE0-D3(BJ)": -44.5, "r²SCAN-D4": -50.4, "ωB97M(2)": -48.7, "CCSD(T)": -46.6}, "spread_across_methods_in_powers_of_ten": 7.1, "in_ωB97M-V": {"set_by": "the products' parting", "ΔH_kJ_per_mol": 558, "log10_of_the_prefactor_of_exp(−ΔH/RT)_per_s": 18.4}}, "300 °C": {"log10_of_the_rate_per_s": {"ωB97M-V": -32.6, "PBE0-D3(BJ)": -33.6, "r²SCAN-D4": -38.5, "ωB97M(2)": -37.1, "CCSD(T)": -35.3}, "spread_across_methods_in_powers_of_ten": 5.9, "in_ωB97M-V": {"set_by": "the products' parting", "ΔH_kJ_per_mol": 558, "log10_of_the_prefactor_of_exp(−ΔH/RT)_per_s": 18.3}}, "400 °C": {"log10_of_the_rate_per_s": {"ωB97M-V": -25.1, "PBE0-D3(BJ)": -25.9, "r²SCAN-D4": -30.1, "ωB97M(2)": -28.9, "CCSD(T)": -27.4}, "spread_across_methods_in_powers_of_ten": 5.0, "in_ωB97M-V": {"set_by": "the products' parting", "ΔH_kJ_per_mol": 558, "log10_of_the_prefactor_of_exp(−ΔH/RT)_per_s": 18.3}}}, "species": [{"species": "MoO2Br2", "name": "dibromodioxomolybdenum", "formula": "Br2MoO2", "spin": "singlet", "starts_relaxed": {"by the learned potential": 16, "by DFT, until clearly higher": 3}, "in_PBE0-D3(BJ)": {"bonds_to_the_centre": [{"ligand": "O", "count": 2, "distances_Å": {"Mo–O": 1.66}, "bond_order": 1.88, "relaxed_force_constant_N_per_m": 871, "ligand's_intrinsic_charge_e": -0.46}, {"ligand": "Br", "count": 2, "distances_Å": {"Mo–Br": 2.392}, "bond_order": 0.88, "relaxed_force_constant_N_per_m": 239, "ligand's_intrinsic_charge_e": -0.29}], "angles_degrees": {"Br–Mo–Br": [112], "Br–Mo–O": [109, 110], "O–Mo–O": [107]}, "centre's_charge_e": {"intrinsic": 1.49, "Bader": 2.37}, "dipole_moment_D": 1.44, "highest_filled_level_eV": -9.21, "orbital_gap_eV": 5.38, "zero_point_energy_kJ_per_mol": 22.5, "entropy_at_298_K_J_per_mol_K": 359, "strongest_harmonic_infrared_bands_[cm⁻¹,km/mol]": [[265, 7], [360, 82], [393, 6], [1031, 167], [1069, 133]], "atoms_Å": "Mo 0.000 0.000 0.000; O -0.206 1.247 -1.077; O -0.878 0.382 1.357; Br 2.315 -0.191 0.568; Br -0.840 -2.025 -0.954"}}, {"species": "MoOBr2", "name": "dibromooxomolybdenum", "formula": "Br2MoO", "spin": "triplet", "⟨S²⟩_in_ωB97M-V": 2.015, "spins_tried": ["singlet", "triplet"], "electronic_energies_of_other_low_spins_over_this_one_kJ_per_mol": {"broken-symmetry singlet (a mixture of spins, with ⟨S²⟩ = 0.91 in ωB97M-V)": {"ωB97M-V": 26.4, "PBE0-D3(BJ)": 27.1, "r²SCAN-D4": 16.9, "ωB97M(2)": 27.9}}, "starts_relaxed": {"by the learned potential": 34, "by DFT, until clearly higher": 10}, "in_PBE0-D3(BJ)": {"bonds_to_the_centre": [{"ligand": "O", "count": 1, "distances_Å": {"Mo–O": 1.64}, "bond_order": 2.09, "relaxed_force_constant_N_per_m": 909, "ligand's_intrinsic_charge_e": -0.41}, {"ligand": "Br", "count": 2, "distances_Å": {"Mo–Br": 2.412}, "bond_order": 0.88, "relaxed_force_constant_N_per_m": 217, "ligand's_intrinsic_charge_e": -0.38}], "angles_degrees": {"Br–Mo–Br": [120], "Br–Mo–O": [120]}, "centre's_charge_e": {"intrinsic": 1.18, "Bader": 1.78}, "centre's_intrinsic_spin_population": 2.04, "dipole_moment_D": 0.01, "highest_filled_level_eV": -7.34, "orbital_gap_eV": 3.87, "zero_point_energy_kJ_per_mol": 12.0, "entropy_at_298_K_J_per_mol_K": 357, "strongest_harmonic_infrared_bands_[cm⁻¹,km/mol]": [[260, 10], [337, 86], [1070, 199]], "atoms_Å": "Mo 0.000 0.000 0.000; O 0.372 -1.595 0.087; Br -2.185 0.688 -0.756; Br 1.637 1.656 0.627"}}, {"species": "O", "name": "oxygen atom", "formula": "O", "smiles": "[O]", "spin": "triplet", "⟨S²⟩_in_ωB97M-V": 2.004}], "notes_on_the_results": {"doubts": ["ωB97M-V's reaction energy is 30 kJ/mol below CCSD(T)'s 594 (both electronic), so the main value is unsure."]}, "run_times": ["search over shapes, conformers and spins, with the learned potential OrbMol-v2, 2 runs (4 to 5 atoms): 14 to 16 s each on 4 vCPUs (AMD EPYC).", "PBE0-D3(BJ) relaxations and vibrations, in the DFT code, 3 runs (1 to 5 atoms): 5 to 1,928 s each on 4 vCPUs (AMD EPYC, Intel Xeon).", "single points in four functionals, with PBE0's charges and bond orders, in the DFT code, 4 runs (1 to 5 atoms): 4 to 165 s each on 4 vCPUs (AMD EPYC).", "PBE0 single points without and with spin–orbit coupling, in the DFT code, 3 runs (1 to 5 atoms): 5 to 37 s each on 4 vCPUs (AMD EPYC).", "CCSD(T) in a triple-zeta basis, and MP2 in a quadruple-zeta one, in the DFT code (5 atoms): 27 s on 16 vCPUs (AMD EPYC).", "CCSD(T) in a triple-zeta basis, and MP2 in a quadruple-zeta one, in the DFT code (4 atoms): 187 s on 8 vCPUs (AMD EPYC).", "CCSD(T) in a triple-zeta basis, and MP2 in a quadruple-zeta one, in the DFT code (1 atoms): 4 s on 4 vCPUs (AMD EPYC).", "PBE0-D3(BJ) single points of the two unrelaxed fragments, in the DFT code (4 atoms): 12 s on 4 vCPUs (AMD EPYC)."]}